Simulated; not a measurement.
{"formula": "Sr2SnSe3F2", "space_group": "Pnma", "property": "band gap under pressure", "method": {"name": "r²SCAN, from cells of slightly less and more volume with the shape and atoms relaxed, at 0 K", "program": "dft", "known_error": "In our tests of r²SCAN on nine mostly stiff crystals without moments, the gap's dE/d ln V was on average 1.0 eV from the measured one and its dE/dP 7 meV per GPa, though a soft crystal's error per GPa can be many times that."}, "notes": ["The slopes leave out spin–orbit coupling, which can change them.", "The remaining notes are on the crystal's structure and ground state.", "The gap in r²SCAN is typically 20 to 30% too narrow, by our tests.", "With spin–orbit coupling a gap in r²SCAN is usually too narrow, so it needn't be nearer the real one than the gap without."], "caution": "Some of these results are doubtful; see the notes after them.", "values": {"gap_slope_with_pressure_meV_per_GPa": 9.2, "gap_slope_with_log_volume_eV": -0.43, "least_direct_gap_slope_with_log_volume_eV": -0.43, "hydrostatic_bulk_modulus_GPa": 46.3}, "structure": {"cell": {"a": 6.154, "b": 19.469, "c": 6.141}, "sites": [["Sr", "8d", 0.2458, 0.0688, 0.0042], ["Sn", "4c", 0.3517, 0.25, 0.4205], ["Se", "4c", 0.263, 0.25, 0.009], ["Se", "8d", 0.2418, 0.1301, 0.5122], ["F", "8d", 0.0013, 0.0007, 0.7465]], "relaxed_in": "r²SCAN", "starting_structure": "a measured one from the Crystallography Open Database"}, "ground_state": {"method": "r²SCAN", "program": "dft", "energy_above_hull_meV_per_atom": 0, "band_gap_eV": 1.91, "band_gap_with_spin_orbit_eV": 1.8, "magnetic_order": "none"}, "notes_on_the_results": {"notes": ["With 2% less and more volume (steps of 0.02 in ln V), and the shape and atoms relaxed, the pressure changes by +0.97 and −0.88 GPa, which is a bulk modulus of 46.3 GPa. Each 1% of volume changes a by 0.33%, b by 0.26% and c by 0.42%.", "The r²SCAN gap changes by +8 meV when squeezed and by −9 meV when stretched, so dE/d ln V is −0.43 eV and dE/dP is 9.2 meV per GPa.", "The gap stays direct, so the least direct gap has nearly the same slope.", "A slope of under 1 eV in the volume is within the method's error, so even its sign is unsure.", "The remaining notes are on the crystal's structure and ground state.", "The ground state's band edges weren't searched for again with spin–orbit coupling, so its gap with that may be too wide."]}, "run_times": {"this_property": ["r²SCAN relaxation in a fixed cell, 6 runs (32 atoms, 50 k-points): from 35 s (3 steps) to 53 s (5 steps) on 16 vCPUs (AMD EPYC), summing to 4.4 min.", "r²SCAN single point with band energies, 3 runs (32 atoms, 12 k-points, bands at 25 k-points): 22 to 27 s each on 16 vCPUs (AMD EPYC), summing to 71 s.", "Together these used 90 vCPU-minutes."]}}